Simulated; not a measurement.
{"formula": "Li3MnNbO6", "space_group": "C2", "property": "relaxed structure and formation energy", "method": {"name": "r²SCAN+U (U = 1.7 eV on Mn)", "program": "dft", "known_error": "On oxides and halides with a U in our tests, it missed measured formation enthalpies by 0.03 eV per atom and volumes by 1% on average. Its competing phases and elements may have used any of our builds. Put on one zero, their energies agreed within 0.13 meV per atom in nine of ten, but about one magnetic run in fifty ended in another state."}, "notes": ["A learned potential took the relaxation's first steps, and DFT finished it. No distortion of lower symmetry was looked for, except any that an order of spins or orbitals brings, so the crystal may be unstable against one.", "The hull is built from a list of measured and predicted phases of these elements, in the same method. Most of those were relaxed by a learned potential and then loosely by DFT, which in a few left the potential's cell as it was.", "The energies of the metals with a U, and of O₂, F₂ and Cl₂, each have a shift that is fitted to measured formation enthalpies.", "A label such as Li1 counts that element's sites, in the structure's order.", "The formation energy is relative to bcc Li, Mn's fitted energy, bcc Nb and O₂'s fitted energy.", "Our list of phases has no other structure of this formula, so none was compared.", "In our tests on oxides, the gap in r²SCAN with a U missed measured ones by 0.5 eV on average, and was about as often too wide as too narrow.", "r²SCAN+U can choose the wrong magnetic order, or give one to a crystal that really has none."], "caution": "Some of these results are doubtful; see the notes after them.", "values": {"formation_energy_eV_per_atom": -2.457, "energy_above_hull_meV_per_atom": 54, "band_gap_eV": 2.59, "gap_is_direct": false, "least_direct_gap_eV": 2.75, "density_g_per_cm3": 4.08, "volume_Å3_per_atom": 9.8, "magnetic_order": "ferromagnetic", "kind_of_order_is_decided_in_this_method": false, "net_moment_μB_per_formula_unit": 3.0, "dimensions_of_bonding": 3, "is_polar": true, "nearest_neighbours_Å": {"Mn–O": 1.89, "Li–O": 1.94, "Nb–O": 1.98}, "neighbours": {"Li1 and Li2": "6 O at 2.02 to 2.28 Å [LiO₆ octahedron, uneven bonds, angles 78 to 104°]", "Li3": "6 O (2 at 1.94, 2 at 2.01 and 2 at 2.49 Å) [LiO₆ octahedron, uneven bonds, angles 74 to 103°]", "Mn": "6 O (2 at 1.89, 2 at 1.91 and 2 at 1.94 Å) [MnO₆ octahedron, angles 84 to 99°]", "Nb": "6 O (2 at 1.98 and 4 at 1.99 Å) [NbO₆ octahedron, angles 80 to 99°]", "O1": "3 Li (1 at 1.94, 1 at 2.08 and 1 at 2.16 Å), 1 Mn at 1.94 Å and 1 Nb at 1.99 Å", "O2 and O3": "1 Mn at 1.89 to 1.91 Å, 1 Nb at 1.98 to 1.99 Å and 3 Li (2 at 2.01 to 2.22 and 1 at 2.28 to 2.49 Å)"}, "shortest_distances_of_other_pairs_Å": {"Li–Li": 2.68, "Li–Mn": 2.82, "Li–Nb": 2.93, "Mn–Nb": 2.94}, "lowest_mixture_of_other_formulas": [{"formula": "Li2MnO3", "space_group": "C2/m", "share_of_atoms": 0.545, "formation_energy_eV_per_atom": -2.198, "structure_is_from": "the Materials Project"}, {"formula": "LiNbO3", "space_group": "R3c", "share_of_atoms": 0.455, "formation_energy_eV_per_atom": -2.885, "structure_is_from": "the Materials Project"}], "energy_above_that_mixture_meV_per_atom": 54}, "structure": {"cell": {"a": 5.088, "b": 8.849, "c": 5.085, "beta": 109.7}, "sites": [["Li", "2a", 0, 0, 0], ["Li", "2a", 0, 0.3031, 0], ["Li", "2a", 0, 0.6846, 0], ["Mn", "2b", 0, 0.8219, 0.5], ["Nb", "2b", 0, 0.4879, 0.5], ["O", "4c", 0.2015, 0.6586, 0.7395], ["O", "4c", 0.2253, 0.8414, 0.268], ["O", "4c", 0.2417, 0.4602, 0.268]], "relaxed_in": "r²SCAN+U (U = 1.7 eV on Mn)", "before_relaxation": {"source": "a calculated one from the Open Quantum Materials Database", "space_group": "C2", "cell": {"a": 5.086, "b": 8.859, "c": 5.061, "beta": 109.53}, "sites": [["Li", "2a", 0, 0, 0], ["Li", "2a", 0, 0.2986, 0], ["Li", "2a", 0, 0.6758, 0], ["Mn", "2b", 0, 0.8195, 0.5], ["Nb", "2b", 0, 0.4851, 0.5], ["O", "4c", 0.2086, 0.6567, 0.7419], ["O", "4c", 0.2272, 0.8355, 0.2649], ["O", "4c", 0.2438, 0.4607, 0.2625]]}}, "notes_on_the_results": {"notes": ["Through its 6 O, each Li shares edges with 6 Li, 2 Mn and 2 Nb, and corners with 2 Mn and 2 Nb. Through its 6 O, Mn shares edges with 6 Li and 3 Nb, and corners with 6 Li. Through its 6 O, Nb shares edges with 6 Li and 3 Mn, and corners with 6 Li.", "The magnetic order is undecided, since the lowest states are too close to rank with confidence.", "The gap depends on the order: in r²SCAN+U and on the same k-points, another state, with opposed spins and no net moment, has a gap that is 0.21 eV wider.", "Occupations of the d shells' natural orbitals, out of 1 for each spin, with U = 1.7 eV on Mn: Mn, majority 1.00 × 2, 0.99, 0.49 × 2 and minority 0.33, 0.32, 0.13 × 2, 0.12.", "The band gap is indirect, from a point near k = (0.26, 1, −0.15) to a point near k = (0.68, 0, −0.32). Both edges of the gap belong to the majority spin. The least direct gap within one spin lies at a point near k = (0.27, 1, −0.33). Here k is in the reciprocal axes of the conventional cell."]}, "run_times": {"relaxation_and_ground_state": ["The learned potential PET-OMat, first guess at the structure, which DFT may not use (11 atoms): 6 s on 4 vCPUs (AMD EPYC).", "r²SCAN+U single point, 9 runs (spin-polarised): from 14 s (11 atoms, 96 k-points, light settings) to 44 s (22 atoms, 48 k-points, light settings) on 4 vCPUs (Intel Xeon), summing to 3.6 min.", "r²SCAN+U single point, 7 runs (spin-polarised): from 13 s (22 atoms, 48 k-points, light settings) to 88 s (44 atoms, 128 k-points) on 16 vCPUs (Intel Xeon), summing to 3.6 min.", "r²SCAN+U relaxation (11 atoms, 100 k-points, spin-polarised, 7 steps): 48 s on 16 vCPUs (Intel Xeon).", "r²SCAN+U single point (11 atoms, 100 k-points, light settings): 14 s on 4 vCPUs (Intel Xeon).", "r²SCAN+U single point with band energies, 3 runs (11 atoms, 8×8×8 k-mesh, spin-polarised): from 23 s (bands at 45 k-points) to 31 s (bands at 150 k-points) on 16 vCPUs (Intel Xeon), summing to 78 s.", "Together these used 1.8 vCPU-hours."]}}